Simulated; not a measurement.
{"property": "capture of carriers at a defect's level", "host": "monoclinic HfO₂", "formula": "HfO2", "space_group": "P2_1/c", "defect": "an interstitial Ta", "symbol": "Ta_i", "level": "(+1/0)", "series": ["Capture at the levels of Ta_i in monoclinic HfO₂", "Capture at the (+1/0) level of Ta_i in monoclinic HfO₂, alone and with a neighbouring defect", "Capture at the (+1/0) level of interstitials in monoclinic HfO₂", "Capture at the (+1/0) level of interstitial Ta, in several hosts"], "method": "Every value is calculated by DFT, and not measured, in our plane-wave PAW DFT code. Each is under its method's name: the screened hybrid HSE06; DD-r²SCAN, which is r²SCAN with a share of 1/ε∞ = 0.22 of unscreened exact exchange; the middle-range hybrid HISS; or plain r²SCAN, whose gap is too narrow. The cell has 144 sites, on r²SCAN's lattice, with one mean-value k-point and smooth cutoffs centred on 510 eV (HSE06 and HISS) and 540 eV (DD-r²SCAN and r²SCAN). Each charge's start came from a search of many sites, shapes and spins in r²SCAN and HSE06. HSE06 relaxed those starts. To find two states that a downhill path joins, one charge's structure is then given the other charge and relaxed. Each method relaxed both states at those spins, and followed each along the line through the minima, with closed shells kept unpolarised. Lower electronic states were searched for at both minima's structures, and not at the other points. The points take a looser SCF tolerance than the default, which moved a test's energy by under 0.2 meV. Where the carrier leaves its orbital on the defect, the difference of the two curves is extended as a straight line. Levels have Kumagai and Oba's correction (Phys. Rev. B 89, 195205), and count from that method's own band edges. The ions beyond the cell are added, as a second vibration that a point charge displaces, to the relaxation energies, Huang–Rhys factors, light, barriers and cross-sections. Cross-sections follow Alkauskas, Yan and Van de Walle (Phys. Rev. B 90, 075202), on each method's anharmonic curves. All take HSE06's electron–phonon coupling with the bands within 26 meV of the edge, uncorrected for the cell's charge, and a point charge's Sommerfeld factor at HSE06's harmonic mean mass. That analysis is by our own code. There is no spin–orbit coupling, dispersion term, vibrational entropy or narrowing of the gap by vibrations.", "lab_check": {"result": "This kind missed most of the marks that were set before it was compared with measurements. Only its levels passed. The figures are HSE06's, mostly for Si, Ge and GaN, and no gate oxide or silicon nitride was checked.", "levels": "Passed in HSE06 and DD-r²SCAN, and missed in the other two. 55 of 57 were found, and missed by 0.13 eV on average (10% of the gap), and by up to 0.67. DD-r²SCAN's missed by 0.13, HISS's by 0.18 and r²SCAN's by 0.28. Differences within a host missed by 0.14 eV, which is 90% of their mean size, though those over 0.2 eV had the right sign in 93% of pairs. The only three in oxides (Ga₂O₃ and ZnO) were all about 0.4 eV too shallow (34 to 71% of their depth). HSE06's gaps of GaN and AlN are 8% too narrow, and the other hybrids' 5 to 16% too wide. Oxides' gaps may be further off.", "relaxation_energies": "Missed. 20 were too large by 0.17 eV on average (53% of the measured mean), as an offset and not a factor, and the other hybrids' were larger still. In GaN about 0.07 eV of that comes from how the measured ones are defined. Changes within a host were good to 28%, and those over 0.1 eV had the right sign in 96% of pairs. Ten phonon energies were 37% too low, largely as they leave out the ions beyond the cell.", "light": "Missed. All 16 energies were too low, by 0.45 eV on average (17%; DD-r²SCAN's missed by 12% and HISS's by 11%) and by up to 1.3 in ZnO, though changes over 0.2 eV within a host all had the right sign. Ten widths in GaN were within 11% on average, but their order was unreliable.", "cross_sections": "Missed badly. 30 of 44 got a value. The 16 that release under three times their relaxation energy were off by a median factor of 10, and by up to 10⁵. The other 14 were off by a median factor of about 6,000, and by up to 10¹⁰ or more, nearly all too low, as were all 7 at attractive centres.", "barriers": "Missed. The cross-sections' own had a value for only 11, which missed by 0.02 eV on average, or as much as their size. Of the 16 classical barriers on the curves, 8 were under 0.1 eV, and the rest were 0.12 to 2.3 eV. So a high barrier or a small cross-section here doesn't show that the real capture is slow."}, "known_error": "A random sample, of 69 levels of 25 defects, was repeated in HSE06 in a cell about twice as large, at one k-point. In gaps over 2 eV the levels moved by 0.3% of the gap on average, the relaxation energies by 1.5% of their mean and the barriers by 5% of theirs. In narrower gaps those were 1.3%, 7% and 27%, the last mostly in a few cases. Cross-sections typically moved under twofold, but at worst by over 10⁵ (in Ge). By the later, fuller set of those repeats, about one in nine distances between the minima, and one in seven Huang–Rhys factors, moved by 10% or more. Searching 26 crossings in all coordinates changed their barriers by about 20% of their mean, and lowered 5 by over 0.1 eV. In a small cell, VASP's HSE06 repeated 172 sums of the two relaxation energies to 0.3% of their mean in the wider gaps, and to 0.5% in the narrower. In one more it ended in another electronic state, and was 55% higher. A barrier that rests on an extended curve is rough. Searching 47 defects again, with three times the random moves, found a state that was over 0.1 eV lower at 5 of their 154 stable charges (3%), all in oxides.", "definitions": "Q is the mass-weighted distance along the straight line from the higher charge's minimum (x = 0) to the lower's (x = 1). A charge's relaxation energy is its energy at the other's structure above its own minimum. Its phonon energy is from the cell's curvature along Q about that minimum, and its Huang–Rhys factor counts the phonons in its relaxation. A barrier on the curves is the least classical energy at which the two states meet, with the carrier at its band's edge. Tunnelling or a crossing off the line can make a real activation energy far lower, and a repulsive centre's field adds to it. Marcus's is (released − λ)²/4λ, for the mean relaxation energy λ, where the two are within twofold. A capture is inverted if it releases more than the final charge's relaxation energy. Light's energies are vertical ones, between the level and that band's edge. They're given where they lie in the gap and both charges keep the carrier on the defect, and don't show that it glows. A width is at half height, for a Gaussian. It takes one vibration along the line for all those in the cell, and so is narrower than they would give wherever soft and stiff ones both take part. A cross-section is for direct capture by many phonons alone, into one final structure, and is the coefficient over √(3kT/m), with the density-of-states mass. It leaves out capture through excited or hydrogen-like states, other vibrations, Auger capture and light, so a real one can be far larger. The carrier is taken to be in its band, though many oxides trap holes by themselves. A host's atom between the sites, with an empty site beside it, has sometimes just swung aside by about 1 Å, with its bonds whole. A small v is a vacancy.", "notes_with_values_in_HSE06_unless_they_name_another_method": ["In this host HSE06 traps a hole with no defect, about 0.11 eV from its band's edge. So a defect binds one only by as much as its level is deeper than that.", "Some of these results are doubtful; see the notes after them."], "band_gap_eV": {"HSE06": 5.72, "DD-r²SCAN": 6.58, "HISS": 6.58, "r²SCAN": 4.59}, "level_above_valence_band_eV": {"HSE06": 4.63, "DD-r²SCAN": 5.1, "HISS": 5.34, "r²SCAN": 3.79}, "distance_between_the_minima_u½Å": {"HSE06": 5.9, "DD-r²SCAN": 5.93, "HISS": 5.98, "r²SCAN": 5.73}, "longest_move_of_an_atom_Å": {"HSE06": 0.46, "DD-r²SCAN": 0.46, "HISS": 0.47, "r²SCAN": 0.44}, "part_of_each_relaxation_energy_from_ions_beyond_the_cell_eV": 0.28, "states": [{"charge": 1, "net_spin_μB": 0, "structure_in_HSE06": "One Ta lies between the sites, with 7 O at 2.08 to 2.38 Å and 3 Hf at 2.57 to 2.83 Å.", "relaxation_energy_eV": {"HSE06": 0.82, "DD-r²SCAN": 0.88, "HISS": 0.91, "r²SCAN": 0.75}, "phonon_energy_meV": {"HSE06": 21, "DD-r²SCAN": 21, "HISS": 21, "r²SCAN": 19}, "Huang_Rhys_factor": {"HSE06": 30.0, "DD-r²SCAN": 32.0, "HISS": 33.0, "r²SCAN": 28.0}}, {"charge": 0, "net_spin_μB": 1, "structure_in_HSE06": "One Ta lies between the sites, with 6 O at 2.07 to 2.35 Å and 3 Hf at 2.60 to 2.83 Å.", "relaxation_is_a_rough_one_from_an_extended_curve_in": "r²SCAN", "relaxation_energy_eV": {"HSE06": 1.27, "DD-r²SCAN": 1.35, "HISS": 1.39, "r²SCAN": 1.19}, "phonon_energy_meV": {"HSE06": 24, "DD-r²SCAN": 25, "HISS": 25, "r²SCAN": 23}, "Huang_Rhys_factor": {"HSE06": 44.0, "DD-r²SCAN": 47.0, "HISS": 47.0, "r²SCAN": 43.0}}], "electron_capture": {"reaction": "Ta_i(+1) + e⁻ → Ta_i(0)", "centre": "attractive", "energy_released_eV": {"HSE06": 1.09, "DD-r²SCAN": 1.48, "HISS": 1.24, "r²SCAN": 0.8}, "barrier_rests_on_an_extended_curve_in": "HSE06, DD-r²SCAN, HISS and r²SCAN", "barrier_on_the_curves_eV": {"HSE06": 0.02, "DD-r²SCAN": 0.0, "HISS": 0.01, "r²SCAN": 0.05}, "Marcus's_barrier_eV": {"HSE06": 0.0, "DD-r²SCAN": 0.03, "HISS": 0.0, "r²SCAN": 0.01}, "emitted_light_eV": {"DD-r²SCAN": 0.13}, "absorbed_light_that_frees_the_carrier_eV": {"HSE06": 1.91, "DD-r²SCAN": 2.36, "HISS": 2.15, "r²SCAN": 1.55}, "doubts_on_the_cross_section": "A value over 2.7e-14 cm² passes what s-wave scattering allows at 300 K, so it only shows that the capture is very fast.", "direct_multiphonon_cross_section_at_300_K_cm²": {"HSE06": 2e-13, "DD-r²SCAN": 3.4e-13, "HISS": 2.4e-13, "r²SCAN": 6.2e-14}, "its_range_among_the_hybrids_in_decades": 0.2, "in_HSE06": {"coupling_eV_per_u½Å": 0.018, "coupling_taken_at": "Ta_i(0)", "Sommerfeld_factor_at_300_K": 10.0, "coefficient_at_300_K_cm³_per_s": 1.9e-06, "cross_section_cm²": {"150 K": 4.1e-13, "450 K": 1.3e-13}, "its_activation_energy_near_300_K_eV": -0.03}}, "hole_capture": {"reaction": "Ta_i(0) + h⁺ → Ta_i(+1)", "centre": "neutral", "energy_released_eV": {"HSE06": 4.63, "DD-r²SCAN": 5.1, "HISS": 5.34, "r²SCAN": 3.79}, "barrier_on_the_curves_eV": {"HSE06": "over 2.5", "DD-r²SCAN": "over 2.5", "HISS": "over 2.5", "r²SCAN": "over 2.5"}, "Marcus's_barrier_eV": {"HSE06": "over 2.5", "DD-r²SCAN": "over 2.5", "HISS": "over 2.5", "r²SCAN": 2.05}, "emitted_light_eV": {"HSE06": 3.81, "DD-r²SCAN": 4.22, "HISS": 4.43, "r²SCAN": 3.04}, "its_width_at_0_K_eV": {"HSE06": 0.38, "DD-r²SCAN": 0.38, "HISS": 0.38, "r²SCAN": 0.38}, "absorbed_light_that_frees_the_carrier_eV": {"DD-r²SCAN": 6.45}, "doubts_on_the_cross_section": "In HSE06 the capture releases over three times its relaxation energy, where one vibration gives far too little, and other routes usually take over.", "direct_multiphonon_cross_section_at_300_K_cm²": {"HSE06": "under 1e-24", "DD-r²SCAN": "under 1e-24", "HISS": "under 1e-24", "r²SCAN": "under 1e-24"}, "in_HSE06": {"coupling_eV_per_u½Å": 0.0034, "coupling_taken_at": "Ta_i(0)", "Sommerfeld_factor_at_300_K": 1.0}}, "agreement_between_methods": {"the_level_lies": {"in the gap's upper half": "HSE06, DD-r²SCAN, HISS and r²SCAN"}, "the_lower_barrier_on_the_curves_is": {"the electron's": "HSE06, DD-r²SCAN, HISS and r²SCAN"}, "the_electron's_capture_is": {"not inverted": "HSE06, HISS and r²SCAN", "inverted": "DD-r²SCAN"}, "the_hole's_capture_is": {"inverted": "HSE06, DD-r²SCAN, HISS and r²SCAN"}, "range_of_λ_among_the_hybrids_as_percent_of_its_mean": 9}, "atoms_in_HSE06": {"orbital_that_takes_the_carrier": "By Löwdin's projections at x = 0.5 and one k-point, which can make like atoms differ, it has 29% on Ta1 (mostly d), 17% on Hf3 (mostly d), 11% on Hf1 (mostly d), 7% on Hf2 (mostly d) and 6% on Hf5 (mostly d), and 3% on the half of the atoms that is furthest from the defect.", "bonds_and_near_distances_that_change_most_Å_from_+1_to_0": ["O7–Ta1 2.378 → 3.043", "O7–Hf6 2.402 → 2.057", "O5–Ta1 2.223 → 2.348", "Hf5–O8 2.319 → 2.212", "Hf1–O4 2.278 → 2.177", "Hf2–Ta1 2.734 → 2.635"], "columns": "atom | place at x = 0, in Å from the defect's middle | move to x = 1, in Å | moments at x = 0 and 1, in μB | Bader charges likewise", "nearest_atoms": ["Ta1 | 0.00 0.00 0.00 | 0.23 -0.04 0.06 | 0.00 0.37 | 1.56 1.27", "O1 | 0.81 1.27 -1.44 | 0.04 -0.01 0.00 | 0.00 0.02 | -1.36 -1.36", "O2 | -1.60 -1.20 0.69 | 0.04 0.06 -0.02 | 0.00 0.01 | -1.40 -1.42", "O3 | 1.29 -1.68 -0.49 | 0.06 -0.11 -0.02 | 0.00 0.01 | -1.38 -1.37", "O4 | 0.32 1.82 1.20 | -0.10 -0.05 -0.02 | 0.00 0.02 | -1.36 -1.37", "O5 | -0.94 -0.98 -1.76 | 0.05 -0.01 -0.02 | 0.00 0.00 | -1.41 -1.41", "O6 | 0.65 -0.66 2.11 | 0.02 0.00 0.03 | 0.00 0.01 | -1.38 -1.39", "O7 | -1.92 1.35 0.42 | -0.41 0.19 0.11 | 0.00 0.01 | -1.40 -1.41", "Hf1 | -1.12 0.42 2.27 | -0.05 0.02 -0.08 | 0.00 0.09 | 2.46 2.49", "Hf2 | 2.50 0.01 -1.10 | 0.07 -0.01 -0.06 | 0.00 0.22 | 2.50 2.44", "Hf3 | -0.51 2.71 -0.63 | -0.11 -0.14 0.03 | 0.00 0.07 | 2.67 2.53", "Hf4 | -0.51 -2.77 -0.60 | 0.01 0.02 -0.01 | 0.00 -0.01 | 2.67 2.64", "Hf5 | -2.75 -0.04 -1.02 | 0.13 0.09 0.06 | 0.00 0.00 | 2.68 2.61", "O8 | -1.61 1.56 -2.25 | -0.04 -0.01 -0.02 | 0.00 0.00 | -1.41 -1.41", "Hf6 | -3.17 3.03 1.58 | -0.03 0.02 0.03 | 0.00 0.01 | 2.76 2.76"]}, "curves_in_HSE06": {"columns": "x | Q in u½Å | the cell's energy in eV above its own minimum, of Ta_i(+1) | of Ta_i(0). Brackets mark a point that the curve leaves out, as one charge's electrons are changing their state there or before it, and a dash one that wasn't obtained.", "points": ["-0.88 | -5.17 | 2.662 | –", "-0.69 | -4.10 | 1.449 | –", "-0.49 | -2.91 | 0.629 | –", "-0.34 | -2.02 | 0.272 | (1.351)", "0.00 | 0.00 | 0.000 | (0.985)", "0.25 | 1.48 | 0.087 | 0.668", "0.50 | 2.95 | 0.245 | 0.375", "0.75 | 4.43 | 0.367 | 0.127", "1.00 | 5.90 | 0.541 | 0.000", "1.28 | 7.57 | 1.011 | 0.230", "1.45 | 8.56 | 1.501 | 0.613", "1.67 | 9.83 | 2.411 | 1.412", "1.89 | 11.13 | 3.712 | 2.612"]}, "host_crystal": {"primitive_cell_Å": ["5.1136 0.0000 -0.0068", "0.0000 5.1816 0.0000", "-0.8647 0.0000 5.2237"], "supercell_matrix": [[-1, 2, -1], [1, 2, 1], [2, -1, -1]], "nearest_image_Å": 12.4, "means_over_directions_in_r²SCAN": {"optical_permittivity": 4.55, "static_permittivity": 17.6, "mean_longitudinal_optical_phonon_meV": 83}, "masses_of_one_band_and_valley_in_HSE06": {"electron": {"density_of_states": 1.6, "harmonic_mean": 1.3}, "hole": {"density_of_states": 3.1, "harmonic_mean": 2.7}}}, "notes_on_the_results": {"notes_with_values_in_HSE06_unless_they_name_another_method": ["At the other charge's structure Ta_i(+1) has a lower electronic state than the one whose values are given: by 0.08 eV in DD-r²SCAN (net spin 0 μB) and 0.05 eV in HISS (net spin 0 μB).", "In HSE06 and HISS the carrier changes its orbital on the defect between the minima. The curves keep to one orbital, so barriers beyond that change are less sure.", "In DD-r²SCAN the curves leave out one or more points at or between the minima, from where the energy or slope breaks from their trend, so barriers beyond that are less sure."]}, "run_times": ["HSE06 relaxation and search for lower electronic states in our DFT code, 3 runs (145 atoms): 38 to 51 s each on one H100.", "HSE06 in our DFT code: both charges' relaxations, the points of both curves, and the searches for lower electronic states (145 atoms): 291 s on one H100.", "HSE06 relaxation of the perfect supercell, and band edges in the primitive cell, in our DFT code (144 atoms): 19 s on one H200.", "HSE06 electron–phonon couplings with the band edges in our DFT code (145 atoms): 190 s on one H100.", "DD-r²SCAN in our DFT code: both charges' relaxations, the points of both curves, and the searches for lower electronic states (145 atoms): 409 s on one H100.", "DD-r²SCAN relaxation of the perfect supercell, and band edges in the primitive cell, in our DFT code (144 atoms): 17 s on one H200.", "HISS in our DFT code: both charges' relaxations, the points of both curves, and the searches for lower electronic states (145 atoms): 381 s on one H100.", "HISS relaxation of the perfect supercell, and band edges in the primitive cell, in our DFT code (144 atoms): 49 s on one H200.", "r²SCAN in our DFT code: both charges' relaxations, the points of both curves, and the searches for lower electronic states (145 atoms): 1,150 s on 32 vCPUs (AMD EPYC).", "r²SCAN relaxation of the perfect supercell, and band edges in the primitive cell, in our DFT code (144 atoms): 20 s on 32 vCPUs (AMD EPYC)."]}